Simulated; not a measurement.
{"formula": "Sr2Pt3AgGe4", "space_group": "P-4m2", "property": "relaxed structure and formation energy", "method": {"name": "r²SCAN", "program": "our DFT code", "known_error": "On alloys and other crystals with few anions or none in our tests, it missed measured formation enthalpies by 0.05 eV per atom and volumes by 1.5% on average. Its competing phases and elements may have used any of our builds. Put on one zero, their energies agreed within 0.13 meV per atom in nine of ten, but about one magnetic run in fifty ended in another state."}, "notes": ["A learned potential took the relaxation's first steps, and DFT finished it. No distortion of lower symmetry was looked for, except any that an order of spins or orbitals brings, so the crystal may be unstable against one.", "The values with spin–orbit coupling rest on a further run, with no atom moved. All the others leave it out. In our tests on six compounds, our DFT code and VASP differed by 0.01 eV per atom on average in the coupling's effect on the formation energy.", "The hull is built from a list of measured and predicted phases of these elements, in the same method. Most of those were relaxed by a learned potential and then loosely by DFT, which in a few left the potential's cell as it was.", "In our tests the cohesive energies of 22 transition metals missed by 0.4 eV per atom on average, and a compound carries its elements' errors in proportion.", "The states at the Fermi level are averaged over about 0.1 eV.", "A label such as Pt1 counts that element's sites, in the structure's order.", "The formation energy is relative to fcc Sr (ferromagnetic in r²SCAN, unlike the real metal; the moments lower that metal by about 8 meV per Sr atom), fcc Pt, fcc Ag and diamond Ge.", "Our list of phases has no other structure of this formula, so none was compared."], "structure": {"cell": {"a": 4.452, "c": 10.123}, "sites": [["Sr", "2g", 0, 0.5, 0.254], ["Pt", "1a", 0, 0, 0], ["Pt", "2g", 0, 0.5, 0.6187], ["Ag", "1b", 0.5, 0.5, 0], ["Ge", "1c", 0.5, 0.5, 0.5], ["Ge", "1d", 0, 0, 0.5], ["Ge", "2g", 0, 0.5, 0.8671]], "relaxed_in": "r²SCAN", "before_relaxation": {"source": "a calculated one from the Alexandria database", "space_group": "P-4m2", "cell": {"a": 4.472, "c": 10.278}, "sites": [["Sr", "2g", 0, 0.5, 0.2542], ["Pt", "1a", 0, 0, 0], ["Pt", "2g", 0, 0.5, 0.6209], ["Ag", "1b", 0.5, 0.5, 0], ["Ge", "1c", 0.5, 0.5, 0.5], ["Ge", "1d", 0, 0, 0.5], ["Ge", "2g", 0, 0.5, 0.867]]}}, "values": {"formation_energy_eV_per_atom": -0.723, "energy_above_hull_meV_per_atom": 22, "cohesive_energy_eV_per_atom": 4.63, "band_gap_eV": 0.0, "states_at_fermi_level_per_eV_per_atom": 0.42, "unenhanced_sommerfeld_coefficient_mJ_per_K2_per_mol_of_atoms": 0.99, "density_g_per_cm3": 9.59, "volume_Å3_per_atom": 20.06, "magnetic_order": "none", "formation_energy_with_spin_orbit_eV_per_atom": -0.712, "band_gap_with_spin_orbit_eV": 0.0, "states_at_fermi_level_with_spin_orbit_per_eV_per_atom": 0.41, "dimensions_of_bonding": 3, "is_polar": false, "nearest_neighbours_Å": {"Pt–Ge": 2.51, "Ag–Ge": 2.6, "Sr–Ge": 3.34}, "neighbours": {"Sr": "8 Ge (4 at 3.34 and 4 at 3.38 Å), 6 Pt at 3.40 Å and 2 Ag at 3.40 Å [1 more Ge at 3.92 Å]", "Pt1": "4 Ge at 2.60 Å, 4 Ag at 3.15 Å and 4 Sr at 3.40 Å", "Pt2": "5 Ge (1 at 2.51 and 4 at 2.53 Å) and 4 Sr at 3.40 Å", "Ag": "4 Ge at 2.60 Å, 4 Pt at 3.15 Å and 4 Sr at 3.40 Å", "Ge1 and Ge2": "4 Pt at 2.53 Å, 4 Ge at 3.15 Å and 4 Sr at 3.34 Å", "Ge3": "3 Pt (1 at 2.51 and 2 at 2.60 Å), 2 Ag at 2.60 Å and 4 Sr at 3.38 Å [1 more Sr at 3.92 Å]"}, "shortest_distances_of_other_pairs_Å": {"Pt–Pt": 3.96}, "lowest_mixture_of_other_formulas": [{"formula": "SrPt2Ge2", "space_group": "P2_1/c", "share_of_atoms": 0.5, "formation_energy_eV_per_atom": -0.858, "structure_is_by_analogy": true}, {"formula": "SrPtGe2", "space_group": "Cmcm", "share_of_atoms": 0.4, "formation_energy_eV_per_atom": -0.79, "structure_is_by_analogy": true}, {"formula": "Ag", "share_of_atoms": 0.1}], "energy_above_that_mixture_meV_per_atom": 22}, "notes_on_the_results": {"notes": ["No lower state came from starting with parallel spins."]}, "run_times": {"relaxation_and_ground_state": ["The learned potential PET-MAD, first guess at the structure, which DFT may not use (10 atoms): 10 s on 4 vCPUs (Intel Xeon).", "Our DFT code, r²SCAN single point, 5 runs (10 atoms): from 16 s (192 k-points, light settings) to 30 s (432 k-points) on 4 vCPUs (AMD EPYC), summing to 2.0 min.", "Our DFT code, r²SCAN relaxation (10 atoms, 196 k-points, 4 steps): 13 s on 16 vCPUs (AMD EPYC).", "Our DFT code, r²SCAN single point with band energies (10 atoms, 256 k-points, bands at 115 k-points): 15 s on 16 vCPUs (AMD EPYC).", "Our DFT code, r²SCAN single point with density of states (10 atoms, 147 k-points, 1,176-point k-mesh for the density of states): 14 s on 16 vCPUs (AMD EPYC).", "Our DFT code, r²SCAN+SOC single point with density of states (10 atoms, 147 k-points, 1,176-point k-mesh for the density of states): 46 s on 16 vCPUs (AMD EPYC).", "Together these used 32 vCPU-minutes."]}}